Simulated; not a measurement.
{"formula": "V2RhC", "space_group": "P6_3/mmc", "property": "Bader charges", "method": {"name": "r²SCAN, with Bader's analysis of the density", "program": "our DFT code", "known_error": "In our tests on over 100 crystals, our DFT code's and VASP's mean charges of an element differed by 0.01 e in the median, and by about 0.3 e at most, in perchlorates, where our DFT code's match a calculation with all the electrons."}, "notes": ["A Bader charge is not an oxidation state: in a salt it's usually smaller, and in an alloy it also counts how the atoms share the space.", "Our own script averages the atoms' charges, and gives any maximum of the density on a bond between two like atoms of a non-metal or metalloid to those atoms.", "Electrons between the atoms, as in an electride, count as an atom's unless the density has a maximum there."], "values": {"mean_charges_e": {"V": 1.32, "Rh": -0.89, "C": -1.75}, "mean_basin_volumes_Å3": {"V": 8.7, "Rh": 18.0, "C": 10.1}}, "structure": {"cell": {"a": 2.854, "c": 12.879}, "sites": [["V", "4f", "1/3", "2/3", 0.5881], ["Rh", "2c", "1/3", "2/3", 0.25], ["C", "2a", 0, 0, 0]], "relaxed_in": "r²SCAN", "starting_structure": "a calculated one, made by putting other elements into a structure from the Materials Project or the Crystallography Open Database and relaxing it with the learned potential PET-OMat"}, "ground_state": {"method": "r²SCAN", "program": "our DFT code", "energy_above_hull_meV_per_atom": 14, "magnetic_order": "none"}, "run_times": {"this_property": ["Our DFT code, r²SCAN single point with Bader charges (8 atoms, 1,156 k-points): 15 s on 4 vCPUs (AMD EPYC)."]}}